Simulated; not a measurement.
{"formula": "ScTeSe", "space_group": "Cmcm", "property": "band gap", "method": {"name": "HSE06, without phonons or spin–orbit coupling, but for the values that name the coupling", "program": "dft", "known_error": "In our tests HSE06 closed several narrow gaps, of up to 0.3 eV, and an optical one of 0.75 eV. A zero can also be false where the real crystal has a lower symmetry."}, "notes": ["The calculation keeps the crystal's symmetry, so it could miss a gap that needs orbitals or charges to order, or atoms to pair."], "values": {"band_gap_eV": 0.0, "band_gap_with_spin_orbit_eV": 0.0}, "structure": {"cell": {"a": 4.023, "b": 14.558, "c": 5.429}, "sites": [["Sc", "4c", 0, 0.1854, 0.25], ["Te", "4c", 0, 0.5355, 0.25], ["Se", "4c", 0, 0.81, 0.25]], "relaxed_in": "r²SCAN+rVV10", "starting_structure": "a calculated one from the Alexandria database"}, "ground_state": {"method": "r²SCAN+rVV10", "program": "dft", "energy_above_hull_meV_per_atom": 68, "band_gap_eV": 0.0, "band_gap_with_spin_orbit_eV": 0.0, "magnetic_order": "none"}, "notes_on_the_results": {"notes": ["When HSE06 is made self-consistent with spin–orbit coupling, there is still no gap."]}, "run_times": {"this_property": ["HSE06 single point with band energies (6 atoms, 135 k-points, bands at 11 k-points): 91 s on 16 vCPUs (AMD EPYC).", "r²SCAN+SOC single point with band energies (6 atoms, 162 k-points, with a search for the band edges over many further k-points): 13 s on 16 vCPUs (AMD EPYC).", "HSE06+SOC single point with band energies (6 atoms, 135 k-points, bands at 5 k-points): 46 min on 16 vCPUs (AMD EPYC).", "r²SCAN single point, 2 runs (6 atoms): 8 s (72 k-points) and 20 s (576 k-points) on 4 vCPUs (AMD EPYC).", "r²SCAN single point with band energies (6 atoms, 320 k-points, bands at 235 k-points): 10 s on 16 vCPUs (AMD EPYC).", "Together these used 13 vCPU-hours."]}}